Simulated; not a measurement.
{"formula": "C7H8KNO3", "space_group": "P2_1/c", "property": "electric field gradients and quadrupole couplings", "method": {"name": "r²SCAN+rVV10", "program": "dft", "known_error": "In our tests on 74 crystals, 83 quadrupole couplings of various elements lay typically 10% from the measured ones, and within 25% four times in five, though small ones can be far off."}, "notes": ["The gradients are for atoms at rest. Vzz is the tensor's principal value of largest size. A coupling is the size of eQVzz/h, for the isotope's tabulated quadrupole moment Q (Stone, IAEA, INDC(NDS)-0833, 2021). A site's number counts its element's sites in the structure's order.", "Our tests had no ²H, and no ¹⁴N in a molecule. Where water or a CH₃, NH₃ or NH₄ group turns, a measured coupling is an average, and can be far smaller.", "The remaining notes are on the crystal's structure and ground state.", "The gap in r²SCAN+rVV10 is typically 20 to 30% too narrow, by our tests."], "caution": "Some of these results are doubtful; see the notes after them.", "structure": {"cell": {"a": 14.582, "b": 7.457, "c": 7.298, "beta": 96.78}, "sites": [["K", "4e", 0.0197, 0.2449, 0.0711], ["C", "4e", 0.1516, 0.5852, 0.7824], ["C", "4e", 0.2523, 0.5511, 0.7727], ["C", "4e", 0.2957, 0.6479, 0.6437], ["C", "4e", 0.3046, 0.075, 0.3857], ["C", "4e", 0.3877, 0.6225, 0.62], ["C", "4e", 0.3984, 0.0981, 0.3632], ["C", "4e", 0.4393, 0.4984, 0.7323], ["O", "4e", 0.1053, 0.0276, 0.3618], ["O", "4e", 0.1173, 0.7265, 0.7062], ["O", "4e", 0.1285, 0.0643, 0.8316], ["N", "4e", 0.2665, 0.1799, 0.513], ["H", "4e", 0.1402, 0.5588, 0.2926], ["H", "4e", 0.1864, 0.1143, 0.8899], ["H", "4e", 0.2075, 0.1305, 0.554], ["H", "4e", 0.2541, 0.7442, 0.5598], ["H", "4e", 0.312, 0.2307, 0.6152], ["H", "4e", 0.418, 0.699, 0.5161], ["H", "4e", 0.4385, 0.1935, 0.4519], ["H", "4e", 0.4881, 0.5231, 0.2807]], "relaxed_in": "r²SCAN+rVV10", "starting_structure": "a measured one from the Crystallography Open Database"}, "values": {"sites": {"K": {"Vzz_1e21_V_per_m2": 1.65, "asymmetry": 0.53, "isotope": "39K", "quadrupole_coupling_size_MHz": 2.41, "highest_NQR_line_MHz": 1.26}, "C1": {"Vzz_1e21_V_per_m2": 3.68, "asymmetry": 0.21}, "C2": {"Vzz_1e21_V_per_m2": 1.51, "asymmetry": 0.6}, "C3": {"Vzz_1e21_V_per_m2": 3.6, "asymmetry": 0.1}, "C4": {"Vzz_1e21_V_per_m2": -2.82, "asymmetry": 0.95}, "C5": {"Vzz_1e21_V_per_m2": 2.28, "asymmetry": 0.2}, "C6": {"Vzz_1e21_V_per_m2": 1.77, "asymmetry": 0.42}, "C7": {"Vzz_1e21_V_per_m2": 3.26, "asymmetry": 0.14}, "O1": {"Vzz_1e21_V_per_m2": -13.8, "asymmetry": 0.43, "isotope": "17O", "quadrupole_coupling_size_MHz": 8.57, "highest_NQR_line_MHz": 2.49}, "O2": {"Vzz_1e21_V_per_m2": -13.2, "asymmetry": 0.55, "isotope": "17O", "quadrupole_coupling_size_MHz": 8.19, "highest_NQR_line_MHz": 2.33}, "O3": {"Vzz_1e21_V_per_m2": -13.4, "asymmetry": 0.89, "isotope": "17O", "quadrupole_coupling_size_MHz": 8.27, "highest_NQR_line_MHz": 2.23}, "N": {"Vzz_1e21_V_per_m2": -7.87, "asymmetry": 0.31, "Vzz_axis": "at 77° to the line to its nearest atom, an H", "isotope": "14N", "quadrupole_coupling_size_MHz": 3.89, "highest_NQR_line_MHz": 3.22}, "H1": {"Vzz_1e21_V_per_m2": 3.37, "asymmetry": 0.12, "isotope": "2H", "quadrupole_coupling_size_MHz": 0.233, "highest_NQR_line_MHz": 0.182}, "H2": {"Vzz_1e21_V_per_m2": 3.84, "asymmetry": 0.1, "isotope": "2H", "quadrupole_coupling_size_MHz": 0.265, "highest_NQR_line_MHz": 0.206}, "H3": {"Vzz_1e21_V_per_m2": 3.49, "asymmetry": 0.14, "isotope": "2H", "quadrupole_coupling_size_MHz": 0.241, "highest_NQR_line_MHz": 0.189}, "H4": {"Vzz_1e21_V_per_m2": 2.9, "asymmetry": 0.03, "isotope": "2H", "quadrupole_coupling_size_MHz": 0.2, "highest_NQR_line_MHz": 0.152}, "H5": {"Vzz_1e21_V_per_m2": 3.61, "asymmetry": 0.16, "isotope": "2H", "quadrupole_coupling_size_MHz": 0.25, "highest_NQR_line_MHz": 0.197}, "H6": {"Vzz_1e21_V_per_m2": 2.91, "asymmetry": 0.07, "isotope": "2H", "quadrupole_coupling_size_MHz": 0.201, "highest_NQR_line_MHz": 0.154}, "H7": {"Vzz_1e21_V_per_m2": 2.88, "asymmetry": 0.09, "isotope": "2H", "quadrupole_coupling_size_MHz": 0.199, "highest_NQR_line_MHz": 0.154}, "H8": {"Vzz_1e21_V_per_m2": 2.85, "asymmetry": 0.05, "isotope": "2H", "quadrupole_coupling_size_MHz": 0.197, "highest_NQR_line_MHz": 0.15}}}, "ground_state": {"method": "r²SCAN+rVV10", "program": "dft", "energy_above_hull_meV_per_atom": 109, "magnetic_order": "none"}, "notes_on_the_results": {"notes": ["By Löwdin's projections, N's p orbital along the axis of Vzz holds 1.69 electrons, and the two across it 1.27 each on average. These counts move charge from anions to cations, so they compare only between sites with like neighbours, and to about 0.03 electron. In our tests such counts followed large changes of a gradient, but not always those of about 10%.", "Where the asymmetry is near 1, Vzz's sign and axis say little."]}, "run_times": {"this_property": ["r²SCAN+rVV10 single point with electric field gradients (80 atoms, 48 k-points): 26 s on 16 vCPUs (AMD EPYC).", "r²SCAN+rVV10 single point (80 atoms, 48 k-points): 33 s on 16 vCPUs (AMD EPYC).", "Together these used 16 vCPU-minutes."]}}